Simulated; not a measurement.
{"formula": "H3PO4", "space_group": "P2_1/c", "property": "relaxed structure and ground state", "method": {"name": "optB86b-vdW", "program": "VASP 6.6.1", "in_general": "The crystal is relaxed with density functional theory in VASP, a plane-wave PAW code, using optB86b-vdW, a nonlocal van der Waals functional, with spin. DFT starts from a learned potential's guess (PET-MAD or PET-OMat) where that lies near the starting structure, and from the starting structure too where the guess goes far. A few collinear magnetic orders are tried wherever a moment survives, and the relaxation keeps the starting symmetry unless such an order lowers it. All this is at 0 K, for perfectly ordered crystals, without zero-point energy, spin–orbit coupling or a Hubbard U. VASP gives the energies, forces and stresses, and our own optimiser moves the atoms and the cell, with the stress corrected for the finite cutoff."}, "values": {"volume_Å3_per_atom": 9.81, "density_g_per_cm3": 2.07, "formation_energy_eV_per_atom": -1.562, "band_gap_eV": 5.95, "least_direct_gap_eV": 5.95, "magnetic_order": "none"}, "structure": {"cell": {"a": 5.743, "b": 4.784, "c": 11.479, "beta": 95.15}, "sites": [["H", "4e", 0.0232, 0.144, 0.3225], ["H", "4e", 0.2235, 0.0648, 0.9543], ["H", "4e", 0.3606, 0.0119, 0.6721], ["P", "4e", 0.2922, 0.6843, 0.8601], ["O", "4e", 0.1806, 0.1127, 0.3724], ["O", "4e", 0.2139, 0.6841, 0.2428], ["O", "4e", 0.2202, 0.6407, 0.467], ["O", "4e", 0.4376, 0.1506, 0.6191]], "relaxed_in": "optB86b-vdW", "starting_structure": "a calculated one from the Materials Project", "before_relaxation": {"space_group": "P2_1/c", "cell": {"a": 5.748, "b": 4.732, "c": 11.495, "beta": 95.8}, "sites": [["H", "4e", 0.0158, 0.1349, 0.3232], ["H", "4e", 0.2243, 0.0757, 0.9522], ["H", "4e", 0.3652, 0.0075, 0.6711], ["P", "4e", 0.2914, 0.6886, 0.8609], ["O", "4e", 0.1715, 0.1027, 0.3732], ["O", "4e", 0.2171, 0.6781, 0.2443], ["O", "4e", 0.2274, 0.6299, 0.4655], ["O", "4e", 0.4427, 0.1413, 0.618]]}}, "notes_on_the_results": {"notes": ["Relaxed H₃PO₄: space group P2_1/c, 32 atoms in the primitive cell, 9.81 Å³ per atom, 2.07 g/cm³", "Neighbours: H1 and H3 have 1 O at 1.03 to 1.04 Å, and face 1 O at 1.51 to 1.54 Å (O–H···O 172 to 176°). H2 has 1 O at 0.99 Å, and faces 1 O at 1.81 Å (O–H···O 156°). P has 4 O (1 at 1.52, 1 at 1.56 and 2 at 1.57 Å). O1, O3 and O4 have 1 H at 0.99 to 1.04 Å and 1 P at 1.56 to 1.57 Å. O2 has 2 H at 1.51 and 1.54 Å on other atoms and 1 P at 1.52 Å.", "The strongest bonds, judged by their lengths, form separate H₃PO₄ groups, and the shortest contact between those is H–O at 1.51 Å. Between atoms other than H it is O–O at 2.54 Å.", "Formation energy: −1.562 eV per atom, from H₂ molecules, black P (space group Cmce; measured enthalpies usually start from red P or else from white P, which lies higher) and O₂ molecules.", "Magnetism: no moments survive from a start with parallel spins.", "Band gap (optB86b-vdW): 5.95 eV, direct, at Γ."]}, "run_times": {"this_calculation": ["The learned potential PET-MAD, first guess at the structure, which DFT may not use (32 atoms): 15 s on 4 vCPUs (Intel Xeon).", "VASP, optB86b-vdW single point (32 atoms, 18 k-points, spin-polarised, light settings): 68 s on 32 vCPUs (Intel Xeon).", "The learned potential PET-OMat, finite-difference Hessian to precondition DFT's relaxation, 2 runs (32 atoms): 11 to 12 s each on 4 vCPUs (Intel Xeon).", "VASP, optB86b-vdW relaxation, 2 runs (32 atoms): 4.2 min (18 k-points, 6 steps) and 5.4 min (64 k-points, 3 steps) on 32 vCPUs.", "VASP, optB86b-vdW single point with band energies (32 atoms, 32 k-points, bands at 97 k-points): 3.7 min on 32 vCPUs (AMD EPYC).", "Together these used 7.7 vCPU-hours."]}}